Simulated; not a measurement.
{"formula": "TlCdCl2F", "space_group": "P2_1/m", "property": "one free layer's structure and bands, and the energy to peel it off the crystal", "method": {"name": "r²SCAN+rVV10, with HSE06 for the gap that is marked so", "program": "dft", "known_error": "In our tests its exfoliation energies lay within the wide scatter of measurements for three crystals and 35% under the one measurement for a fourth, the gaps of 11 monolayers were on average a fifth narrower than tunnelling spectra give on a substrate (which itself narrows them), and the ionisation energies of three dichalcogenides were within 0.15 eV of the usual values on a substrate, so that with the narrow gaps their affinities came out 0.4 to 0.6 eV too large, while wide-gap BN's ionisation energy was 1.5 eV too small. Those tests were all without HSE06."}, "notes": ["Energies are for each Å² that the layer has in the crystal.", "X lies along the layer's a, and Y along its b.", "The layer's other figures leave out spin–orbit coupling.", "The shortest contact between the crystal's layers is Cl–Cl.", "The layer was relaxed with about 14 Å of vacuum between its images, keeping its symmetry, and wasn't tested for distortions or unstable vibrations. Its cell is converged to about 0.3% by its stress, with any steps made between relaxations in fixed cells.", "The space group and the ground state are the bulk crystal's, as are the sizes of the errors in the later notes, though their warnings about the method hold for the layer too.", "The remaining notes are on the crystal's structure and ground state.", "Without spin–orbit coupling, the gap in r²SCAN+rVV10 of a halide of Tl or Pb is typically about 10% too narrow."], "caution": "Some of these results are doubtful; see the notes after them.", "values": {"exfoliation_energy_meV_per_Å2": 13.7, "exfoliation_energy_meV_per_atom": 51, "exfoliation_energy_without_relaxing_the_layer_meV_per_Å2": 17.0, "layer_band_gap_eV": 4.33, "layer_gap_is_direct": true, "layer_valence_top_at": "Y", "layer_conduction_bottom_at": "Y", "layer_band_gap_hse06_eV": 4.96, "layer_band_gap_with_spin_orbit_eV": 4.26, "layer_ionisation_energy_eV": 7.28, "layer_electron_affinity_eV": 2.95, "layer_magnetic_order": "none", "layer_thickness_between_outermost_nuclei_Å": 4.37, "layer_strain_when_freed_percent": {"least": -2.0, "greatest": -1.4}, "layer_spacing_in_the_crystal_Å": 6.49, "shortest_contact_between_layers_Å": 3.42}, "structure": {"free_layer": {"layer_group_in_its_standard_setting": "p2_1/m11", "cell": {"a": 3.819, "b": 9.417, "gamma": 90.0}, "columns": ["element", "x", "y", "height_Å"], "atoms": [["Tl", 0.75, 0.9582, -1.815], ["Tl", 0.25, 0.0418, 1.815], ["Cd", 0.75, 0.3335, -0.618], ["Cd", 0.25, 0.6665, 0.618], ["Cl", 0.25, 0.2539, -2.187], ["Cl", 0.75, 0.6048, -1.197], ["Cl", 0.25, 0.3952, 1.197], ["Cl", 0.75, 0.7461, 2.187], ["F", 0.25, 0.8841, -0.254], ["F", 0.75, 0.1159, 0.254]], "relaxed_in": "r²SCAN+rVV10"}, "bulk_crystal": {"cell": {"a": 7.788, "b": 3.897, "c": 8.353, "beta": 107.53}, "sites": [["Tl", "2e", 0.1281, 0.25, 0.3394], ["Cd", "2e", 0.3598, 0.25, 0.8078], ["Cl", "2e", 0.5845, 0.25, 0.3728], ["Cl", "2e", 0.7055, 0.25, -0.0047], ["F", "2e", 0.0815, 0.25, 0.6435]], "relaxed_in": "r²SCAN+rVV10", "starting_structure": "a calculated one from the Alexandria database"}}, "ground_state": {"method": "r²SCAN+rVV10", "program": "dft", "energy_above_hull_meV_per_atom": 42, "magnetic_order": "none"}, "notes_on_the_results": {"notes": ["Where the edges lie is less sure than the gap, since other valleys may come close.", "In HSE06, by the DFT code, at the same positions and without spin–orbit coupling, the layer's gap is 4.96 eV, direct or nearly so. The crystal's gap in HSE06 is 4.62 eV.", "In the DFT code's r²SCAN+rVV10, the layer's gap is 4.26 eV with spin–orbit coupling and 4.33 eV without."]}, "run_times": {"this_property": ["r²SCAN+rVV10 single point, 10 runs (10 atoms): from 15 s to 34 s (both of those: 90 k-points) on 4 vCPUs (Intel Xeon), summing to 3.8 min.", "r²SCAN+rVV10 single point (10 atoms, 90 k-points): 7 s on 16 vCPUs (AMD EPYC).", "r²SCAN+rVV10 relaxation in a fixed cell, 4 runs (10 atoms, 18 k-points, cell with vacuum): from 6 s (5 steps) to 9 s (7 steps) on 16 vCPUs (AMD EPYC), summing to 30 s.", "r²SCAN+rVV10 single point with band energies, 5 runs (10 atoms, cell with vacuum): from 7 s (16 k-points, bands at 28 k-points) to 11 s (18 k-points, bands at 30 k-points) on 16 vCPUs (AMD EPYC), summing to 44 s.", "r²SCAN+rVV10 single point with band energies (10 atoms, 16 k-points, bands at 15 k-points, cell with vacuum): 17 s on 4 vCPUs (Intel Xeon).", "HSE06 single point with band energies, 2 runs (10 atoms): 10 s (10 k-points, bands at 3 k-points, cell with vacuum) and 30 s (30 k-points, bands at 5 k-points) on 16 vCPUs.", "r²SCAN+rVV10+SOC single point with band energies (10 atoms, 15 k-points, bands at 12 k-points, cell with vacuum): 27 s on 16 vCPUs (Intel Xeon).", "Together these used 56 vCPU-minutes."]}}